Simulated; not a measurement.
{"formula": "AcPt3Zn2", "space_group": "P6/mmm", "property": "optical response and colour of a metal", "method": {"name": "r²SCAN", "program": "dft", "known_error": "In our tests on 21 metals, its reflectance near 633 nm missed the measured one by 4 percentage points in the median, but by 19 to 28 in copper, TiN and AuAl₂, and in an earlier test by 38 in VN."}, "notes": ["The spectrum is that of independent particles, without local fields or spin–orbit coupling. The free electrons' damping isn't calculated, but taken as 0.1 eV. The transitions between bands are smeared by 0.1 eV, and their lifetimes, which would smooth peaks and dips, are left out.", "A reflectance is a flat surface's at normal incidence, and the colour is that of its mirror reflection in daylight. They and ε are means over polarisations. The film is free-standing and has that mean ε, and the sunlight is AM1.5G. The sphere is far smaller than the wavelength, and a value for a range is a mean over photon energy.", "The lowest plasmon is taken as the first energy at which ε₁ rises through zero with an ε₂ under 2, or under 5 if that zero is sharp. The strongest peak of energy loss can lie far higher. Over 8 eV ε₁ often grazes zero, so the plasmon can be many eV wide, and another zero could have counted. Its energy hasn't been tested against measurement."], "values": {"unscreened_plasma_energy_of_free_electrons_eV": 4.92, "least_unscreened_plasma_energy_over_polarisations_eV": 3.67, "polarisation_of_plasmon_and_onset": "along c", "lowest_plasmon_eV": 13.41, "interband_onset_eV": null, "reflectance_percent": {"450 nm": 59, "550 nm": 57, "633 nm": 59, "650 nm": 61}, "permittivity_at_633_nm": {"ε1": -3.1, "ε2": 17}, "interband_ε2": {"0.5 eV": 62, "0.75 eV": 46, "1 eV": 40, "1.25 eV": 23, "1.5 eV": 18, "2 eV": 16, "3 eV": 9.4, "5 eV": 6.9}, "plasmonic_quality_−ε1/ε2_at_633_nm": 0.19, "colour_CIELAB": {"L*": 80, "a*": 1, "b*": -1, "C*": 2}, "sunlight_absorbed_by_an_opaque_piece_percent": 37, "daylight_through_a_10_nm_film_percent": 26, "width_of_hyperbolic_range_eV": 0.0, "absorption_of_a_small_sphere_in_water_um2_per_um3": {"400 to 700 nm": 18, "700 to 1350 nm": 4.3}, "mean_interband_ε2_from_800_to_2500_nm": 36}, "structure": {"cell": {"a": 5.653, "c": 4.006}, "sites": [["Ac", "1a", 0, 0, 0], ["Pt", "3g", 0.5, 0, 0.5], ["Zn", "2c", "1/3", "2/3", 0]], "relaxed_in": "r²SCAN", "starting_structure": "a calculated one from the Alexandria database"}, "ground_state": {"method": "r²SCAN", "program": "dft", "energy_above_hull_meV_per_atom": 0, "magnetic_order": "none"}, "notes_on_the_results": {"notes": ["The free electrons' plasma energy is 4.92 eV (3.7 across c and 6.8 along c). The plasmon is given for light polarised along c, where the crystal conducts best. That polarisation's ε₁ first rises through zero at 3.89 eV, but with an ε₂ of 4.8 that is too damped to count as a plasmon. With such a loss a zero counts only if its width is under a fifth of its energy, and this one's width is 2.44 eV. The lowest zero that is sharp, or has little loss, is the plasmon at 13.41 eV.", "Up to 8 eV, the mean ε₂ of the transitions between bands has a local peak of 8.4 at 4.6 eV. For light polarised along c, the ε₂ of the transitions between bands is already over 1 at 0.3 eV, the lowest energy that is looked at, so no onset is given. A clear window, in which it stays under 1 just above the plasmon, is looked for only where the plasmon lies under 5 eV.", "At 633 nm, by axis, ε is 0.49 + 21i across c and −10 + 9.2i along c. Depending on the polarisation, it reflects 54% across c and 70% along c, a contrast of 16 points.", "Between 0.5 and 5 eV, a small sphere of it in water absorbs with its most prominent peak at 3.36 eV, where its cross-section for each volume is 60 μm² per μm³ and ε is −3.4 + 4.2i for the polarisation that absorbs most. The sphere's plasmon needs ε₁ near −3.5 and a small ε₂.", "From 1.07 eV to 2.17 eV, ε₁ is negative for one polarisation and positive for another, and that is the widest of several such stretches. But to count as hyperbolic it has to be larger in size than ε₂ in both, and no such range is 0.05 eV wide. Within that stretch it comes nearest at 1.56 eV, where ε is 4.8 + 23i across c and −27 + 11i along c."]}, "run_times": {"this_property": ["r²SCAN single point with independent-particle optics (6 atoms, 704 k-points, 60 empty bands, k·p interpolation between the k-points): 64 min on 4 vCPUs (Intel Xeon)."]}}